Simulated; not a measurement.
{"step": "SiClF* → SiF* + Cl*", "face": "CoSi(100)", "about": "Part of a network of reactions for the thermal atomic layer deposition of CoSi on itself. The slab was cut from the crystal at rev-vdW-DF2's lattice (a = 4.419 Å), and is 7.5 Å thick, with its lowest 50% of atoms held and Co and Si outermost. In rev-vdW-DF2 it had the lowest surface energy, by only 1 to 3%, of 29 endings of 6 low-index faces that aren't polar, each in its smallest cell, at chemical potentials midway between those of the film's equilibria with its two neighbouring solids. In rev-vdW-DF2's tests of this slab with Cl, CO and an adatom, a finer k-mesh than the energies' moved an energy of adsorption by up to 0.008 eV (0.5%), a wider cell (where the site was the same) by 0.005 eV (0.3%), and more held layers by 0.01 eV (0.7%), where the percentages are of those energies' mean size. The clean slab has no moment in rev-vdW-DF2, but r²SCAN+rVV10 has a magnetic state that is 20 meV an atom lower, which isn't used.", "method": "Plane-wave PAW DFT in our DFT code. rev-vdW-DF2 made the structures and vibrations, from starts that learned potentials proposed, and r²SCAN+rVV10, optB88-vdW and RPBE are single points on those structures. optB88-vdW is close kin to rev-vdW-DF2, so their agreement shows little, and RPBE has no dispersion, so it binds large fragments too weakly. A star marks what is adsorbed. Each fragment is alone in its cell on a clean face, where a film that grows is crowded and rough. Energies are electronic, with no zero-point energy unless they say so. The slab is Co48Si48, with its lowest 48 atoms held, in a cell of 1.17 nm² by 22.5 Å, with a dipole correction. Its k-mesh is 2×2 shifted for structures and 3×3 for energies, which are extrapolated from a Gaussian smearing of 0.2 eV. Each energy had a search for lower electronic states. rev-vdW-DF2's also tested for a magnet, and the other methods have spin only where it found one. Wavenumbers are with the slab held still, so by the reduced mass the stretch of a bond to one of its atoms is too low, by up to about half where that atom is much the lighter. Reactants and products are each at their lowest found, and apart, from runs that aren't among those timed here. Atoms count as bonded within 1.22 times the sum of their covalent radii plus 0.1 Å, and hollows of different stacking aren't told apart.", "search": "The learned potential PET-MAD began 18 scans and 40 guesses with the bonds half made, and refined the lowest, which it also tried at 24 other places. Another learned potential climbed from 32 copies of the lowest tops. DFT tried 2 of the lowest paths, and a lower one may exist. Moves between sites and conformers are taken to be faster than the step. One calculator jumped between all these structures, which is the likely cause of any warning on its trajectory's energy.", "known_errors": ["Against 15 barriers of small molecules on Ru, Rh, Ir and NiAl, derived from measurements (three are those of functionals that match molecular beams, one of them RPBE), the mean absolute error was 0.41 eV (46% of the mean size) in rev-vdW-DF2, 0.50 (55%) in r²SCAN+rVV10, 0.35 (39%) in optB88-vdW and 0.16 (18%) in RPBE. On average rev-vdW-DF2 put the 7 from the gas 0.56 eV (77%) too low, the 5 splittings on the surface 0.29 eV (31%) too low and the 3 recombinations 0.28 eV (22%) too high. In rev-vdW-DF2, 29 differences between them of over 0.2 eV (0.87 on average) were 58% off, and 86% had the right sign. So rev-vdW-DF2 missed our pass mark (0.2 eV and 25%, with differences under 50% off and 85% right in sign). RPBE met it. Trends between faces are barely tested. No measured case had a halogen, a precursor or a large ligand, or was on Mo or a silicide.", "A random 162 steps were searched again on PET-MAD alone, about three times as hard and from another seed. In rev-vdW-DF2 its top was over 0.1 eV lower (about 14% of a typical barrier) in 24, and that much higher in 11. Only 10 of the lower ones were converged saddles that lead to the products, and those were at most 0.5 eV lower.", "As a test of the program alone, VASP made r²SCAN+rVV10 single points on the same structures for 1099 steps of smaller fragments without spin. Its barriers differed from our DFT code's by a mean 0.004 eV (0.6% of their mean size), and by at most 0.03."], "outcome": "The top is a saddle that was converged on DFT's forces, with a negative curvature along its mode. DFT relaxations from its two sides gave the structures before and after it. Those could stop at 0.05 eV/Å, so either may be a shelf and no true minimum.", "top_above_the_reactants_eV": {"rev-vdW-DF2": 0.36, "r²SCAN+rVV10": 0.39, "optB88-vdW": 0.38, "RPBE": 0.36, "range": "0.03 eV, 8% of their mean size (0.03 eV without RPBE)"}, "reaction_energy_eV": {"rev-vdW-DF2": 0.17, "r²SCAN+rVV10": 0.16, "optB88-vdW": 0.19, "RPBE": 0.12, "range": "0.07 eV, 44% of their mean size (0.03 eV without RPBE)", "signs": "agree"}, "rates": {"about": "By transition-state theory, at kT/h over the highest in free energy of the top and the two sides, with no tunnelling, diffusion or count of equivalent paths. Where two fragments meet, a constant is per site, and is to be multiplied by both coverages. The adsorbate's atoms vibrate harmonically on a rigid slab, with imaginary modes and those under 50 cm⁻¹ raised to that, which understates the entropy of what is loosely bound.", "°C": [200, 300, 400], "forward": {"rev-vdW-DF2_zero_point_change_to_the_top_eV": -0.02, "rev-vdW-DF2_prefactor_over_the_top_at_300_°C_per_s": "5.3e+12", "log10_rate_constant_per_s": {"rev-vdW-DF2": [9.1, 9.7, 10.2], "r²SCAN+rVV10": [8.7, 9.5, 10.0], "optB88-vdW": [8.8, 9.5, 10.0], "RPBE": [9.1, 9.7, 10.2], "range": [0.4, 0.2, 0.2], "range_without_RPBE": [0.4, 0.2, 0.2]}}, "backward": {"rev-vdW-DF2_zero_point_change_to_the_top_eV": -0.01, "rev-vdW-DF2_prefactor_over_the_top_at_300_°C_per_s": "3.1e+12", "log10_rate_constant_per_s": {"rev-vdW-DF2": [10.6, 11.0, 11.2], "r²SCAN+rVV10": [10.1, 10.5, 10.8], "optB88-vdW": [10.5, 10.9, 11.1], "RPBE": [10.1, 10.5, 10.8], "range": [0.5, 0.5, 0.4], "range_without_RPBE": [0.5, 0.5, 0.4]}}}, "in_rev-vdW-DF2": {"apart": {"SiClF*": "Si to 2 Co and 1 Si; Cl to 1 Co", "Cl*": "Cl to 1 Co and 1 Si", "SiF*": "Si to 2 Co and 2 Si"}, "along_the_path": {"before": {"eV_against_the_top_on_the_structures_mesh": -0.36, "parting_Si2–Cl3_Å": 2.26, "bonded": "Si to 2 Co and 1 Si; Cl to 1 Co"}, "top": {"eV_against_the_top_on_the_structures_mesh": 0.0, "parting_Si2–Cl3_Å": 2.98, "bonded": "Si to 2 Co and 3 Si; Cl to 1 Co and 1 Si"}, "after": {"eV_against_the_top_on_the_structures_mesh": -0.09, "parting_Si2–Cl3_Å": 3.56, "bonded": "Si to 3 Co and 2 Si; Cl to 1 Co and 1 Si"}}, "at_the_top": {"bonds_to_the_slab_Å": {"Si2–Co(s)": [2.15, 2.28], "Si2–Si(s)": [2.6, 2.66, 2.82], "Cl3–Co(s)": [2.3], "Cl3–Si(s)": [2.45]}, "own_bonds_Å": {"F1–Si2": 1.61}, "bader_charge_e": -0.26, "bader_charges_e": {"F1": -0.86, "Si2": 1.16, "Cl3": -0.56}, "work_function_eV": {"clean": 4.79, "with_it": 5.13}, "d_band_centre_of_the_bonded_atoms_when_clean_eV": -1.15, "largest_move_of_a_slab_atom_Å": 0.14, "wavenumbers_cm-1": "19 83 103 116 139 217 228 270 855", "structure_Å": "F1 0.00 0.00 2.71; Si2 -0.58 -0.28 1.24; Cl3 -0.26 -3.12 2.06; Co(s) 0.17 -0.94 -0.81; Si(s) -0.89 1.40 -0.72; Si(s) -1.45 -2.48 0.02; Si(s) 1.77 0.70 0.02; Co(s) -2.32 -0.28 -0.02; Co(s) 0.74 -3.49 0.03"}}, "doubts": ["Some of these results are doubtful; see the notes after them."], "notes_on_the_results": {"doubts": ["On a rigid slab the saddle has no imaginary mode, so its lowest one is left out of the rates."]}, "run_times": ["a search for a fragment's poses with the learned potential PET-MAD (99 atoms): 483 s on 16 vCPUs (AMD EPYC).", "a search for a step's saddles with the learned potential PET-MAD (99 atoms): 784 s on 16 vCPUs (Intel Xeon).", "rev-vdW-DF2 search for a saddle and its ends in our DFT code, with the learned potential PET-MAD choosing the steps, 2 runs (99 atoms): 346 to 467 s each on 16 vCPUs (AMD EPYC, Intel Xeon).", "rev-vdW-DF2 relaxation of a slab in our DFT code (96 atoms): 26 s on 16 vCPUs (AMD EPYC).", "rev-vdW-DF2 single point on a slab in our DFT code, with a search for lower electronic states, 3 runs (96 to 99 atoms): 20 to 658 s each on 16 vCPUs (AMD EPYC, Intel Xeon).", "r²SCAN+rVV10 single point on a slab in our DFT code, with a search for lower electronic states, 2 runs (96 to 99 atoms): 140 to 277 s each on 16 vCPUs (AMD EPYC).", "optB88-vdW single point on a slab in our DFT code, with a search for lower electronic states, 2 runs (96 to 99 atoms): 38 to 96 s each on 16 vCPUs (AMD EPYC).", "RPBE single point on a slab in our DFT code, with a search for lower electronic states, 2 runs (96 to 99 atoms): 33 to 39 s each on 16 vCPUs (AMD EPYC).", "searches for saddles and their ends with a learned potential, and not DFT (99 atoms): 17 s on one shared H100.", "rev-vdW-DF2 force constants of an adsorbate by finite differences in our DFT code (99 atoms): 246 s on 16 vCPUs (AMD EPYC)."]}